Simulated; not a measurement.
{"formula": "YSc3O6", "space_group": "P2_1/m", "property": "point defect", "of": {"defect": "Co on Sc's site", "site": ["Sc", "2e", 0.1676, 0.25, 0.5907]}, "method": {"name": "r²SCAN supercell at one k-point, searched from several starting structures in PBEsol, relaxed in VASP, given its energies by single points in our DFT code, corrected for its size, and set against HSE06's band edges", "program": "VASP 6.6.1 for the supercells' structures, with our DFT code for their energies, our DFT code for the band edges and the permittivity, and pydefect 0.10.1 for the correction", "known_error": "Twenty-nine levels of Ti to Cu, nearly all in tetrahedral semiconductors, were 0.2 eV from measured ones on average, but both in gaps of over 3.5 eV were 0.8 too high; formation energies were 0.5 eV off for Schottky and Frenkel pairs, nearly all in halides, and a like calculation of neutral oxygen vacancies was 0.8 eV off. All those tests but the oxygen vacancies' had VASP's energies for the supercells, and not our DFT code's. The cells weren't relaxed again in our DFT code, which would usually change the energies only slightly. A capture's relaxation and emission peak are more sensitive to that."}, "notes": ["The remaining notes are on the crystal's structure and ground state.", "The gap in r²SCAN is typically 20 to 30% too narrow, by our tests."], "caution": "Some of these results are doubtful; see the notes after them.", "structure": {"cell": {"a": 8.65, "b": 3.183, "c": 8.791, "beta": 108.04}, "sites": [["Y", "2e", 0.0567, 0.25, 0.1948], ["Sc", "2e", 0.1676, 0.25, 0.5907], ["Sc", "2e", 0.4519, 0.25, 0.3308], ["Sc", "2e", 0.677, 0.25, 0.0091], ["O", "2e", 0.1179, 0.25, 0.9559], ["O", "2e", 0.3975, 0.25, 0.5584], ["O", "2e", 0.465, 0.25, 0.102], ["O", "2e", 0.7219, 0.25, 0.7703], ["O", "2e", 0.7949, 0.25, 0.2573], ["O", "2e", 0.9243, 0.25, 0.5924]], "relaxed_in": "r²SCAN", "starting_structure": "a calculated one from the Alexandria database"}, "values": {"host_band_gap_eV": 4.27, "stable_charges": [2, 1, 0, -1, -2], "transition_levels": [{"charges": "+2/+1", "above_valence_band_eV": 0.43, "below_conduction_band_eV": 3.84}, {"charges": "+1/0", "above_valence_band_eV": 1.21, "below_conduction_band_eV": 3.06}, {"charges": "0/-1", "above_valence_band_eV": 2.12, "below_conduction_band_eV": 2.15}, {"charges": "-1/-2", "above_valence_band_eV": 4.22, "below_conduction_band_eV": 0.05}], "formation_energy_with_fermi_level_at_valence_band_top_eV": {"+2": -0.9, "+1": -0.47, "0": 0.74, "-1": 2.86, "-2": 7.08}, "formation_energy_with_fermi_level_in_mid_gap_eV": 0.73, "growth_for_these_energies": {"favours_the_defect": "most", "chemical_potentials_from_elements_at_0_K_eV": {"Co": -1.72, "Sc": -7.99}, "in_equilibrium_with": ["the phases into which the crystal would decompose, in its place", "O₂ gas at 1000 K and 1 bar", "solid Y₃ScO₆ (structure by analogy)", "solid Co₃O₄ from the Materials Project"]}, "unpaired_electrons": {"+2": 2, "+1": 1, "0": 0, "-1": 3, "-2": 2}, "capture_of_a_carrier": {"charge_before": 1, "captures": "electron", "zero_phonon_line_eV": 3.06, "relaxation_energy_eV": 0.65, "mean_phonon_energy_meV": 70, "huang_rhys_factor": null, "classical_barrier_to_nonradiative_capture_eV": null, "emission_peak_if_radiative_eV": 2.41, "emission_width_at_300_K_eV": 0.54}}, "ground_state": {"method": "r²SCAN", "program": "our DFT code", "energy_above_hull_meV_per_atom": 42, "magnetic_order": "none"}, "notes_on_the_results": {"notes": ["Charges from +4 to −2 were calculated, in a supercell of 80 atoms whose images lie 10.2 Å apart. There, at one mean-value k-point, away from Γ, VASP relaxed 34 defect structures with PBEsol, and then, with r²SCAN, the best at each charge that the defect held. A relaxation stops, often at its first step in the second functional, once it is predicted to gain under 4 meV more in the first or 8 meV in the second, and that gain is counted. One that runs out of steps may have up to 50 meV left. The size correction (after Kumagai and Oba) uses a static permittivity of 18 to 22 by axis. Of three sites it is on the one that is lowest at a charge of 0, by 0.14 and 0.60 eV in PBEsol. Its other charges were started only there, and on another site its levels may differ.", "Aligned by the mean electrostatic potential, HSE06's valence-band top lies 0.70 eV below r²SCAN's, and its conduction-band bottom 0.37 eV above r²SCAN's, whose gap is 3.20 eV with the supercell's settings. Unless it is said below, a deep level stays put while those edges move, so its depth changes by that edge's shift.", "The formation energies and levels are from single points in our DFT code with r²SCAN, at the same k-point, on the structures that VASP relaxed: the perfect cell's and the defect's at charges of +4, +2, +1, 0, −1 and −2. The elements' energies are our DFT code's too, as the chemical potentials are. The structures, the spins, the orbitals that decide which states count and the relaxation that follows a capture are VASP's. So are r²SCAN's own gap and band edges above, and the energy by which the perfect crystal traps a carrier, which therefore compares only roughly with the energies here. Any other structure's energy is VASP's, plus the two codes' difference at the nearest of those charges.", "At a charge of 0, it has 6 O at 1.93 to 2.09 Å, where Sc had 6 O at 2.04 to 2.23 Å. At a charge of −1, with three unpaired electrons and 89% of the atoms' spin on one Co, it has 6 O at 2.05 to 2.35 Å, where Sc had 6 O at 2.04 to 2.23 Å. At a charge of +1, with one unpaired electron and 81% of the atoms' spin on one Co, it has 6 O at 1.87 to 2.05 Å, where Sc had 6 O at 2.04 to 2.23 Å. At a charge of +2, with two unpaired electrons and 62% of the atoms' spin on one Co, it has 6 O at 1.85 to 2.00 Å, where Sc had 6 O at 2.04 to 2.23 Å. At a charge of −2, with two unpaired electrons and 88% of the atoms' spin on one Co, it has 6 O at 2.13 to 2.30 Å, where Sc had 6 O at 2.04 to 2.23 Å.", "These energies put the crystal 42 meV per atom above its competing phases of other formulas, so it is taken as level with them, which narrows the chemical potentials' range or fixes them.", "At a charge of +1 the defect can capture an electron from the conduction-band bottom, which frees 3.06 eV. The atoms then move, by 1.0 amu^½ Å in mass-weighted distance, and give 0.65 eV to phonons, so the emission peaks at 2.41 eV. Of that relaxation, 0.33 eV is the correction for the cell's size, mostly for the ions' polarisation beyond it. The motion and its forces are only those within the cell. By the forces that set off that motion, the phonons' mean energy is 70 meV. That makes the band 0.50 eV wide at half its height in the cold, and 0.54 eV at 300 K. The classical barrier to capture and the Huang–Rhys factor are too sensitive to the small forces that were left on the initial structure to be given. Any error in HSE06's gap passes into these energies. Stiff modes rule the phonons' mean energy, so a Huang–Rhys factor made from it would be a lower bound. This isn't the light of a transition within Co's own d or f shells, which wasn't calculated. In our tests in GaN, this method's emission peaks were 0.15 to 0.9 eV too low.", "Where Co has a partly filled d or f shell, its levels are less sure, since r²SCAN misplaces such a shell. That near the conduction-band bottom, and at so high a charge, (−1/−2) may not lie in the gap at all, given the error of the correction for the cell's size.", "These numbers aren't settled, and are only for information. With the Fermi level at the valence-band top, the formation energy came out at −0.58 eV at a charge of +4.", "O₂ is taken as no richer than at 1000 K and 1 bar, and all else is at 0 K. With the Fermi level less than 0.47 eV above the valence-band top, or less than 1.41 eV below the conduction-band bottom, its energy is below zero, so it would form until it had pushed the Fermi level back.", "The level (+2/+1) lies inside r²SCAN's own valence band, and would leave the gap if it moved with that edge to HSE06's. The level (−1/−2) lies inside r²SCAN's own conduction band, and would leave the gap if it moved with that edge to HSE06's. By this method, the last hole at a charge of +2 is bound hardly more deeply, if at all, than one that traps itself in the perfect crystal, which gains 0.32 eV with its self-interaction avoided. So it may belong or pass to the host, and that charge may not be stable. An electron that might trap itself beside it wasn't sought. Only the nearest neighbours are listed, so longer bonds may be left out. HSE06 often makes so wide a gap too narrow, by a few tenths of an eV or, in the widest, by over 2 eV, so levels may lie further from one edge or both than is given, and one just inside the true gap may be missed. The edges' error also passes into the formation energies of charged states, and of those with a shallow or localised carrier."]}, "run_times": {"this_property": ["Our DFT code, r²SCAN single point, 8 runs: from 11 s (20 atoms, 48 k-points) to 2.3 min (80 atoms, 1 k-point, spin-polarised, charged cell) on 4 vCPUs (Intel Xeon), summing to 10 min.", "Our DFT code, HSE06 single point (20 atoms, 30 k-points): 38 s on 16 vCPUs (Intel Xeon).", "Our DFT code, r²SCAN single point with band energies (20 atoms, 84 k-points, bands at 4 k-points): 5 s on 16 vCPUs (AMD EPYC).", "Our DFT code, r²SCAN DFPT Γ-point phonons, permittivity and Born charges with their ground state (20 atoms, 48 k-points, further k-points of its own for the field's response): 5 s on one H100 GPU.", "pydefect, finite-size charge corrections, 38 runs: 2 to 3 s each on 4 vCPUs, summing to 86 s.", "Its runs, timed or not, include those on the perfect crystal, and any on an element, but not those behind its hull of competing phases."]}}